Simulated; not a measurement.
{"formula": "ScTaS4", "space_group": "C2/m", "property": "refractive index and optical absorption", "method": {"name": "r²SCAN+rVV10 by independent particles, moved to HSE06's gap, without excitons, local fields, phonons or spin–orbit coupling", "program": "dft", "known_error": "In our tests on 54 crystals with direct gaps over 1.2 eV, it missed the refractive index measured below the gap by 3% on average, while Abbe numbers were about a quarter too high, and absorption near the edge was often only half the measured."}, "caution": "Some of these results are doubtful; see the notes after them.", "values": {"refractive_index_at_long_wavelengths": 3.29, "electronic_permittivity": 10.9, "refractive_index_at_589_nm": 4.18, "refractive_index_at_589_nm_by_polarisation": {"at 58° from a": 3.42, "along b": 4.55, "at 30° from c": 4.49}, "birefringence_at_long_wavelengths": 0.759, "birefringence_at_589_nm": 1.128, "abbe_number": null, "onset_of_direct_absorption_at_1_per_μm_eV": 0.68, "onset_above_band_gap_eV": 0.03, "onset_of_direct_absorption_at_10_per_μm_eV": 2.05, "direct_absorption_at_589_nm_per_μm": 16, "efficiency_of_an_ideal_solar_cell_0.5_μm_thick_by_direct_absorption_percent": 20.3}, "structure": {"cell": {"a": 13.129, "b": 3.543, "c": 6.21, "beta": 118.15}, "sites": [["Sc", "2a", 0, 0, 0], ["Ta", "2d", 0, 0.5, 0.5], ["S", "4i", 0.1239, 0, 0.7782], ["S", "4i", 0.3781, 0, 0.6947]], "relaxed_in": "r²SCAN+rVV10", "starting_structure": "a calculated one from the Alexandria database"}, "ground_state": {"method": "r²SCAN+rVV10", "program": "dft", "energy_above_hull_meV_per_atom": 20, "magnetic_order": "none"}, "notes_on_the_results": {"notes": ["Every transition is moved up by 0.41 eV, which makes the least direct gap 0.65 eV, as in HSE06. That is also its band gap.", "The transition across r²SCAN+rVV10's least direct gap, at Γ, is weak: its Kane energy 2|p|²/m is 0.38 eV, as a mean over polarisations. That is summed over the 2 transitions within about 0.03 eV of the lowest. The first transition at that point whose mean Kane energy is 1 eV or more lies 1.27 eV higher.", "Some polarisation reaches 1 per μm at 0.65 eV, and at 1.91 eV all of them do, a spread of 1.26 eV. The first polarisation lies along b and the last at 21° from a, 90° apart.", "Up to 8 eV, the mean ε₂, smoothed by 0.1 eV, has peaks of 2.2 at 1.1 eV, 14 at 2.8 eV and 8.8 at 6.1 eV.", "Light of 589 nm lies above the direct gap, so the index there is the real part of a complex one, which we haven't tested and which can change fast with the wavelength. The mean index rises by 0.2057 from 656 to 486 nm, for an Abbe number of 15.4, which doesn't count, since the crystal absorbs at or near those wavelengths.", "Sunlight (AM1.5G) offers 61.1 mA/cm² above the band gap of 0.65 eV, of which a film 500 nm thick on a mirror, with no reflection at its front, absorbs 58.9. With only the radiative loss of a perfect absorber with that gap, a film's efficiency would be 20.3%. That is as uncertain as the absorption near the edge.", "The shift exceeds the gap that it corrects, so the strength of the absorption near the edge is uncertain. Local fields would lower the index and the absorption most for light polarised perpendicular to its layers. In our tests on four layered semiconductors, that index less the one within the layers was 0.2 to 0.6 too high, so a large birefringence may be half the real one, and a small one many times too small or of the wrong sign.", "The onsets share the error of HSE06's gap. In our tests on 27 semiconductors to which it gave under 1 eV, HSE06 missed the measured gap by 0.2 eV on average.", "The remaining notes are on the crystal's structure and ground state.", "In r²SCAN+rVV10, a gap as narrow as this crystal's is often half the real one, or less."]}, "run_times": {"this_property": ["HSE06 single point with band energies, 2 runs (6 atoms, 135 k-points): 18 s (bands at 8 k-points) and 20 s (bands at 5 k-points) on 16 vCPUs (AMD EPYC).", "HSE06 single point (6 atoms, 135 k-points): 37 s on 16 vCPUs (AMD EPYC).", "r²SCAN+rVV10 single point with independent-particle optics, 2 runs (6 atoms, 240 k-points): 16 s (1 k-point for the optics, 19 empty bands) and 10 min (35 empty bands, k·p interpolation between the k-points) on 4 vCPUs (AMD EPYC).", "Together these used 62 vCPU-minutes."]}}